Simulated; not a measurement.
{"formula": "CrS6F2", "space_group": "C2/m", "property": "magnetic ground state among collinear orders", "method": {"name": "r²SCAN+rVV10", "program": "dft", "known_error": "On insulators without a U in our tests, it told rightly whether a magnet has a net moment or is an antiferromagnet in 124 of 135, missed measured ordered moments by 0.4 μB on average, and gave an order to 9 of 22 that really have none. Its competing phases and elements may have used one too. Put on one zero, their energies agreed within 0.13 meV per atom in nine of ten, but about one magnetic run in fifty ended in another state."}, "notes": ["The moments are spins alone, and a site's is that within a sphere whose radius is about 0.4 of its atom's shortest bond.", "Without a U, the gap in r²SCAN+rVV10 of a compound with moments on an open d shell can be several times too narrow."], "caution": "Some of these results are doubtful; see the notes after them.", "values": {"magnetic_order": "antiferromagnetic", "kind_of_order_is_decided_in_this_method": true, "net_moment_μB_per_formula_unit": 0.0, "site_moments_μB": {"Cr": [3.12, -3.12]}, "list_of_orders": [{"order": "the ground state's order (spins opposed in all of the Cr–Cr pairs at 3.44 Å and none at 7.00 Å)", "energy_meV_per_magnetic_atom": -7.9}, {"order": "spins opposed in all of the Cr–Cr pairs at 3.44 Å and all at 7.00 Å", "energy_meV_per_magnetic_atom": -7.9}, {"order": "spins opposed in all of the Cr–Cr pairs at 3.44 Å and half at 7.00 Å", "energy_meV_per_magnetic_atom": -6.5}, {"order": "spins opposed in half of the Cr–Cr pairs at 3.44 Å and all at 7.00 Å", "energy_meV_per_magnetic_atom": -4.1}, {"order": "parallel spins", "energy_meV_per_magnetic_atom": 0}]}, "structure": {"cell": {"a": 9.183, "b": 10.55, "c": 3.444, "beta": 87.29}, "sites": [["Cr", "2a", 0, 0, 0], ["S", "4i", 0.2965, 0, 0.8929], ["S", "8j", 0.1022, 0.3439, 0.8658], ["F", "4h", 0, 0.1114, 0.5]], "relaxed_in": "r²SCAN+rVV10", "starting_structure": "a calculated one from the Alexandria database"}, "ground_state": {"method": "r²SCAN+rVV10", "program": "dft", "energy_above_hull_meV_per_atom": 314}, "notes_on_the_results": {"notes": ["By their coarse meshes of k-points, the list's energies can be several meV off.", "Spins are opposed in all of the Cr–Cr pairs at 3.44 Å. The spins form alternating (001) layers, 3.4 Å apart.", "This is the lowest state found from 12 collinear starts. The list's distances and energies, per Cr, are from rougher runs with fewer k-points, on the structure relaxed from parallel spins. With the two compared states relaxed and with the full k-points, this state lies 8.1 meV per Cr below parallel spins. The list leaves out further states, from −3.9 up."]}}